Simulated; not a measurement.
{"formula": "PbFeO(BO3)", "space_group": "Pnma", "property": "lattice thermal conductivity", "of": {"temperature_K": 600}, "method": {"name": "the phonons' Boltzmann equation with three-phonon, four-phonon and isotope scattering but none by spins, and wave-like tunnelling between branches, on forces from r²SCAN+U", "program": "The DFT code, phono3py 4.13 and FourPhonon 1.3, with our own scripts for the force constants", "known_error": "In our test of r²SCAN near 300 K on 7 crystals with such strongly damped phonons, it was typically a factor of 1.4 from the measured value, and mostly too low. None of those was a metal or a magnet, or held hydrogen."}, "notes": ["The conductivity is a mean over directions, for the perfect lattice as it is at 0 K, whether or not that survives to this temperature.", "The force constants were fitted to the forces in 50 randomly displaced supercells, with Born charges found by perturbation theory with PBEsol+U, on the crystal as relaxed in that, with a U of 3.5 eV on Fe.", "The forces are those of the antiferromagnetic state that was calculated, at 0 K. Heat that the spins carry is left out, and so is their scattering of phonons. That scattering would lower the lattice's part, above all where the spins are disordered. In our test at 300 K, MnF₂, MnO and MnTe, and NiO and Fe₂O₃ with a U, came out at 0.7 to 1.4 times their measured conductivities, but Cr₂O₃ at 3.4 times.", "The strongest bonds set the cubic forces' share, which says little of a loosely held atom.", "The carriers' medians are weighted by the heat that each mode carries, and that of the free path needn't be the product of the other two. These medians follow whichever modes still carry the heat, so more scattering can raise them.", "Branches are counted from the lowest at each wavevector.", "The phonons' mesh has 175 wavevectors, and a listed mode's share of the heat is that of all its equivalent wavevectors together. The modes nearest Γ also stand for the longer waves that the mesh misses, so their shares, and those of the lowest frequencies, depend on the mesh.", "Tunnelling between branches is in the conductivity, and is left out of the shares of the heat and of the medians.", "The heat capacity and the diffusivity too are the vibrations' alone.", "Wavevectors q are in the reciprocal axes of the conventional cell.", "The vibrations are calculated without spin–orbit coupling, which can shift them with such heavy atoms.", "The remaining notes are on the crystal's structure and ground state.", "In our tests on oxides, the gap in r²SCAN with a U missed measured ones by 0.5 eV on average, and was about as often too wide as too narrow.", "r²SCAN+U can choose the wrong magnetic order, or give one to a crystal that really has none."], "caution": "Some of these results are doubtful; see the notes after them.", "values": {"conductivity_W_per_m_K": 1.6, "conductivity_by_axis_W_per_m_K": {"a": 1.2, "b": 2.1, "c": 1.6}, "isotopically_pure_conductivity_W_per_m_K": 1.7, "conductivity_in_100_nm_grains_W_per_m_K": 1.4, "conductivity_by_axis_within_one_100_nm_grain_W_per_m_K": {"a": 1.0, "b": 1.9, "c": 1.4}, "frequency_below_which_heat_is_carried_in_100_nm_grains_cm-1": {"50%": 46, "90%": 273}, "percent_of_heat_by_the_lowest_three_branches_in_100_nm_grains": 61, "lattice_thermal_diffusivity_mm2_per_s": 0.57, "isochoric_heat_capacity_MJ_per_m3_K": 2.88, "heat_carriers": {"median_free_path_nm": 16, "median_speed_km_per_s": 2.0, "median_lifetime_ps": 6.5, "percent_of_heat_capacity_that_carries_half_the_heat": 0.65}, "frequency_below_which_heat_is_carried_cm-1": {"50%": 40, "90%": 242}, "percent_of_heat_by_frequency_cm-1": {"0 to 50": 62, "50 to 100": 19, "100 to 150": 4, "150 to 200": 3, "200 to 250": 3, "250 to 300": 2, "300 to 350": 1, "350 to 400": 1, "400 to 450": 1, "over 450": 4}, "percent_of_heat_by_branch": {"1": 32, "2": 21, "3": 15, "4": 2, "5": 2, "6": 1, "7 to 84": 28}, "modes_that_carry_the_most_heat": [{"branch": 1, "at": "q = (1/5, 1/7, 1/5)", "equivalent_wavevectors": 8, "frequency_cm-1": 27, "speed_km_per_s": 2.5, "lifetime_ps": 10, "percent_of_heat": 3.9}, {"branch": 1, "at": "q = (0, 1/7, 1/5)", "equivalent_wavevectors": 4, "frequency_cm-1": 27, "speed_km_per_s": 2.1, "lifetime_ps": 24, "percent_of_heat": 3.6}, {"branch": 1, "at": "q = (0, 1/7, 0)", "equivalent_wavevectors": 2, "frequency_cm-1": 21, "speed_km_per_s": 2.5, "lifetime_ps": 30, "percent_of_heat": 3.6}, {"branch": 3, "at": "q = (0, 0, 1/5)", "equivalent_wavevectors": 2, "frequency_cm-1": 33, "speed_km_per_s": 3.7, "lifetime_ps": 13, "percent_of_heat": 3.4}, {"branch": 1, "at": "q = (1/5, 0, 0)", "equivalent_wavevectors": 2, "frequency_cm-1": 25, "speed_km_per_s": 2.3, "lifetime_ps": 23, "percent_of_heat": 3.0}, {"branch": 2, "at": "q = (0, 0, 1/5)", "equivalent_wavevectors": 2, "frequency_cm-1": 25, "speed_km_per_s": 2.8, "lifetime_ps": 18, "percent_of_heat": 2.7}, {"branch": 3, "at": "q = (0, 1/7, 0)", "equivalent_wavevectors": 2, "frequency_cm-1": 38, "speed_km_per_s": 3.3, "lifetime_ps": 13, "percent_of_heat": 2.6}, {"branch": 2, "at": "q = (0, 1/7, 0)", "equivalent_wavevectors": 2, "frequency_cm-1": 27, "speed_km_per_s": 3.3, "lifetime_ps": 13, "percent_of_heat": 2.6}], "heat_capacity_weighted_anharmonic_linewidth_percent_of_frequency": 5.8, "cubic_forces_at_classical_thermal_displacements_percent_of_harmonic": 20, "four_phonon_percent_of_heat_carrying_phonons_scattering": 15, "tunnelling_percent_of_conductivity": 28}, "structure": {"cell": {"a": 7.125, "b": 6.01, "c": 8.301}, "sites": [["Pb", "4c", 0.0704, 0.25, 0.3584], ["Fe", "4a", 0, 0, 0], ["B", "4c", 0.2801, 0.25, 0.7677], ["O", "4c", 0.1802, 0.25, 0.9098], ["O", "4c", 0.3981, 0.25, 0.382], ["O", "8d", 0.168, 0.5513, 0.1969]], "relaxed_in": "r²SCAN+U (U = 2.5 eV on Fe)", "starting_structure": "a measured one from the Crystallography Open Database"}, "ground_state": {"method": "r²SCAN+U", "program": "dft", "energy_above_hull_meV_per_atom": 0, "magnetic_order": "antiferromagnetic"}, "notes_on_the_results": {"notes": ["The conductivity would be 13% higher without four-phonon scattering, and unchanged in the relaxation-time approximation.", "Our own correction for the longest sound waves, which phono3py's mesh samples poorly, gives 12% of the conductivity.", "The grains' walls are taken to scatter every phonon. The conductivity in grains includes 0.46 W/(m K) of tunnelling, which was calculated again with the walls' scattering added to the modes' widths. The values by axis within one grain include tunnelling.", "Tunnelling isn't calculated again for the mean values without four-phonon scattering and with one isotope of each element, but is held at 0.47 W/(m K).", "By the fitted force constants, the lowest optical mode at Γ is 53 cm⁻¹, moving the atoms mostly along b, with 94% of its kinetic energy on Pb; and the lowest mode of the waves that double the cell, at q = (1/2, 0, 1/2), is 34 cm⁻¹, with 64% of its kinetic energy on Pb, 19% on Fe and 16% on O. Under 40 cm⁻¹ the fit can be off by tens of cm⁻¹, and can hide a weak instability. A mode can be low because its atoms are heavy, so these shares needn't show which atom is held most loosely.", "At 600 K its phonons are strongly damped. Heat then also shifts their frequencies, which is left out, and can change the value by a third or more.", "A separate calculation of its harmonic spectrum, by frozen waves, found no imaginary mode at its own wavevectors."]}, "run_times": {"this_property": ["Drawing of randomly displaced supercells: 2 s on 4 vCPUs (Intel Xeon).", "r²SCAN+U single point, 54 runs (spin-polarised): from 17 s (84 atoms, 4 k-points) to 92 s (140 atoms, 2×2×2 k-mesh) on 16 vCPUs (AMD EPYC), summing to 32 min.", "PBEsol+U single point (28 atoms, 36 k-points, spin-polarised): 16 s on 4 vCPUs (AMD EPYC).", "PBEsol+U single point (28 atoms, 120 k-points, spin-polarised): 17 s on 16 vCPUs (AMD EPYC).", "PBEsol+U relaxation (28 atoms, 36 k-points, spin-polarised, 8 steps): 20 s on 16 vCPUs (AMD EPYC).", "PBEsol+U single point with band energies, 3 runs (28 atoms, 120 k-points, spin-polarised): from 25 s (bands at 10 k-points) to 35 s (bands at 74 k-points) on 16 vCPUs (AMD EPYC), summing to 94 s.", "PBEsol+U DFPT permittivity and Born charges with their ground state (28 atoms, 48 k-points, further k-points of its own for the field's response, spin-polarised): 2.5 min on 16 vCPUs (AMD EPYC).", "phono3py and FourPhonon, phonon Boltzmann transport with three-phonon scattering and randomly sampled four-phonon processes, after a fit of force constants to given forces (28 atoms, 175 three-phonon q-points): 7.9 min on 16 vCPUs (AMD EPYC).", "Together these used 12 vCPU-hours."]}}